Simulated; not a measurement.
{"material": "amorphous La₀.₅Sc₀.₅O₁.₂₉N₀.₁₄ on GaN", "family": "amorphous insulators on GaN and silicon carbide", "design": {"channel": "GaN", "host": "Sc", "guest": "La", "share": 0.5, "nitrogen": 0.1}, "what": "one periodic stack of amorphous La₀.₅Sc₀.₅O₁.₂₉N₀.₁₄ and GaN(0001), with two interfaces", "formula": "Ga120La21Sc21H18N126O63", "method": "Quenched from the melt with the learned potential PET-MAD, and partly relaxed in r²SCAN with the channel's inner planes held. The barriers use this stack's line-up, HSE06 edges for the channel, and dielectric-dependent PBE0 edges for the vibrating glass. The channel is two mirrored halves, whose backs are capped with hydrogen and face each other across a gap.", "check_against_measurements": {"summary": "Barriers for holes were compared with 18 photoemission values from three groups, mostly of simple oxides on GaN. A change of insulator within one group's values was 0.63 eV off, against 1.03 eV for predicting no change, but among the metal oxides alone it was hardly better than predicting no change. Barriers for electrons failed the same check (1.6 eV off, no better than no change), and oxynitrides, the interface's own dipole and the other properties are unchecked.", "properties": {"barrier for holes": {"bar": "missed, with an error in a change of 0.63 eV, where 0.5 was allowed and predicting no change gives 1.03", "least_change_taken_as_resolved": "0.65 eV"}}, "failed": {"barrier for electrons": "an error in a change of 1.63 eV, against a bar of 0.50 and 1.60 for predicting no change"}}, "known_limit": "Against 12 measured cases on GaN and SiC, ten of this method's conduction edges were within about 0.8 eV, as often high as low. MgO's was about 3 eV too low, and that of an oxide of Al and Ti 1.5 eV too high. So a change in the barrier for electrons between insulators was no better than predicting none.", "caveats": ["By our own rule, a cell is partly crystallised if its cations' strongest Bragg peak is over half a perfect crystal's. Glassy ones have 0.15 to 0.4 of it, and some lie between.", "The hybrid's gaps of these glasses can miss those of real films by about 2 eV either way. Silica's is 9.9 eV against a measured 8.9 (Afanas'ev and Stesmans, 2000), and MgO's barriers on GaN are 2.3 eV for holes and 0.1 for electrons, against a measured 1.2 and 2.8 (Supardan and colleagues, 2019)."], "against_photoemission": "This very pair wasn't compared. In the check's La₂O₃ on GaN, the barrier for holes is 0.97 eV below one group's measured value. Nitrogen moves the valence edge, and this design may miss by another amount.", "quench_ps": 13.8, "partly_crystallised": false, "strongest_bragg_peak_of_the_cations": 0.22, "barriers_ev": {"electrons": 1.538, "holes": -0.256}, "r2scan_gap_at_one_k_point_ev": 1.744, "largest_force_left_ev_angstrom": 0.125, "structure_from_learned_potential": {"lattice_angstrom": [[9.567, 5.524, 0.0], [-9.567, 5.524, 0.0], [0.0, 0.0, 46.61]], "sites_fractional": [["Ga", 0.0091, 0.5074, 0.6066], ["Ga", 0.165, 0.844, 0.6021], ["Ga", 0.9997, 0.0058, 0.6052], ["Ga", 0.1668, 0.3305, 0.592], ["Ga", 0.3365, 0.6677, 0.6021], ["Ga", 0.3398, 0.1691, 0.6003], ["Ga", 0.5013, 0.4997, 0.6032], ["Ga", 0.6677, 0.8323, 0.602], ["Ga", 0.4942, 0.9971, 0.6015], ["Ga", 0.669, 0.3387, 0.6026], ["Ga", 0.8378, 0.6673, 0.6028], ["Ga", 0.8332, 0.1668, 0.5944], ["N", 0.171, 0.6744, 0.5897], ["N", 0.3349, 0.0025, 0.5867], ["N", 0.1684, 0.1645, 0.5871], ["N", 0.3344, 0.5, 0.5879], ["N", 0.5022, 0.8331, 0.588], ["N", 0.5039, 0.3381, 0.5875], ["N", 0.6667, 0.6655, 0.5889], ["N", 0.8327, 0.9998, 0.5877], ["N", 0.6655, 0.1675, 0.589], ["N", 0.8407, 0.5008, 0.5892], ["N", 0.9979, 0.8396, 0.5881], ["N", 0.0003, 0.3351, 0.5875], ["Ga", 0.1669, 0.668, 0.5473], ["Ga", 0.3329, 0.9993, 0.5456], ["Ga", 0.1664, 0.1629, 0.5451], ["Ga", 0.3367, 0.5029, 0.5452], ["Ga", 0.5006, 0.8334, 0.5463], ["Ga", 0.5007, 0.3344, 0.5461], ["Ga", 0.6673, 0.6663, 0.5468], ["Ga", 0.8336, 0.9977, 0.5455], ["Ga", 0.6642, 0.1668, 0.5457], ["Ga", 0.8349, 0.5007, 0.5472], ["Ga", 0.9996, 0.8338, 0.5467], ["Ga", 0.9993, 0.3357, 0.5445], ["N", 0.0, 0.5, 0.5325], ["N", 0.1667, 0.8333, 0.5325], ["N", 0.0, 0.0, 0.5325], ["N", 0.1667, 0.3333, 0.5325], ["N", 0.3333, 0.6667, 0.5325], ["N", 0.3333, 0.1667, 0.5325], ["N", 0.5, 0.5, 0.5325], ["N", 0.6667, 0.8333, 0.5325], ["N", 0.5, 0.0, 0.5325], ["N", 0.6667, 0.3333, 0.5325], ["N", 0.8333, 0.6667, 0.5325], ["N", 0.8333, 0.1667, 0.5325], ["Ga", 0.0, 0.5, 0.4905], ["Ga", 0.1667, 0.8333, 0.4905], ["Ga", 0.0, 0.0, 0.4905], ["Ga", 0.1667, 0.3333, 0.4905], ["Ga", 0.3333, 0.6667, 0.4905], ["Ga", 0.3333, 0.1667, 0.4905], ["Ga", 0.5, 0.5, 0.4905], ["Ga", 0.6667, 0.8333, 0.4905], ["Ga", 0.5, 0.0, 0.4905], ["Ga", 0.6667, 0.3333, 0.4905], ["Ga", 0.8333, 0.6667, 0.4905], ["Ga", 0.8333, 0.1667, 0.4905], ["N", 0.1667, 0.6667, 0.4768], ["N", 0.3333, 1.0, 0.4768], ["N", 0.1667, 0.1667, 0.4768], ["N", 0.3333, 0.5, 0.4768], ["N", 0.5, 0.8333, 0.4768], ["N", 0.5, 0.3333, 0.4768], ["N", 0.6667, 0.6667, 0.4768], ["N", 0.8333, 1.0, 0.4768], ["N", 0.6667, 0.1667, 0.4768], ["N", 0.8333, 0.5, 0.4768], ["N", 0.0, 0.8333, 0.4768], ["N", 1.0, 0.3333, 0.4768], ["Ga", 0.1667, 0.6667, 0.4348], ["Ga", 0.3333, 1.0, 0.4348], ["Ga", 0.1667, 0.1667, 0.4348], ["Ga", 0.3333, 0.5, 0.4348], ["Ga", 0.5, 0.8333, 0.4348], ["Ga", 0.5, 0.3333, 0.4348], ["Ga", 0.6667, 0.6667, 0.4348], ["Ga", 0.8333, 1.0, 0.4348], ["Ga", 0.6667, 0.1667, 0.4348], ["Ga", 0.8333, 0.5, 0.4348], ["Ga", 0.0, 0.8333, 0.4348], ["Ga", 1.0, 0.3333, 0.4348], ["N", 0.0, 0.5, 0.4211], ["N", 0.1667, 0.8333, 0.4211], ["N", 0.0, 0.0, 0.4211], ["N", 0.1667, 0.3333, 0.4211], ["N", 0.3333, 0.6667, 0.4211], ["N", 0.3333, 0.1667, 0.4211], ["N", 0.5, 0.5, 0.4211], ["N", 0.6667, 0.8333, 0.4211], ["N", 0.5, 0.0, 0.4211], ["N", 0.6667, 0.3333, 0.4211], ["N", 0.8333, 0.6667, 0.4211], ["N", 0.8333, 0.1667, 0.4211], ["Ga", 0.0, 0.5, 0.3791], ["Ga", 0.1667, 0.8333, 0.3791], ["Ga", 0.0, 0.0, 0.3791], ["Ga", 0.1667, 0.3333, 0.3791], ["Ga", 0.3333, 0.6667, 0.3791], ["Ga", 0.3333, 0.1667, 0.3791], ["Ga", 0.5, 0.5, 0.3791], ["Ga", 0.6667, 0.8333, 0.3791], ["Ga", 0.5, 0.0, 0.3791], ["Ga", 0.6667, 0.3333, 0.3791], ["Ga", 0.8333, 0.6667, 0.3791], ["Ga", 0.8333, 0.1667, 0.3791], ["N", 0.1667, 0.6667, 0.3653], ["N", 0.3333, 1.0, 0.3653], ["N", 0.1667, 0.1667, 0.3653], ["N", 0.3333, 0.5, 0.3653], ["N", 0.5, 0.8333, 0.3653], ["N", 0.5, 0.3333, 0.3653], ["N", 0.6667, 0.6667, 0.3653], ["N", 0.8333, 1.0, 0.3653], ["N", 0.6667, 0.1667, 0.3653], ["N", 0.8333, 0.5, 0.3653], ["N", 0.0, 0.8333, 0.3653], ["N", 1.0, 0.3333, 0.3653], ["H", 0.3333, 1.0, 0.3435], ["H", 0.1667, 0.1667, 0.3435], ["H", 0.3333, 0.5, 0.3435], ["H", 0.5, 0.8333, 0.3435], ["H", 0.6667, 0.6667, 0.3435], ["H", 0.6667, 0.1667, 0.3435], ["H", 0.8333, 0.5, 0.3435], ["H", 0.0, 0.8333, 0.3435], ["H", 1.0, 0.3333, 0.3435], ["Ga", 0.9967, 0.4955, 0.9978], ["Ga", 0.1677, 0.8283, 0.9985], ["Ga", 0.9978, 0.9984, 0.9993], ["Ga", 0.1645, 0.3309, 0.9978], ["Ga", 0.334, 0.6648, 0.9983], ["Ga", 0.3325, 0.1632, 0.0019], ["Ga", 0.5055, 0.498, 0.0015], ["Ga", 0.6654, 0.829, 0.9982], ["Ga", 0.5001, 0.9942, 0.0011], ["Ga", 0.6633, 0.3259, 0.0005], ["Ga", 0.8343, 0.6682, 0.0109], ["Ga", 0.8332, 0.1616, 0.9983], ["N", 0.1632, 0.661, 0.0126], ["N", 0.3307, 0.9948, 0.0141], ["N", 0.1653, 0.1657, 0.0133], ["N", 0.3343, 0.4969, 0.0121], ["N", 0.4992, 0.8268, 0.0141], ["N", 0.4998, 0.3285, 0.0148], ["N", 0.6667, 0.6671, 0.0156], ["N", 0.8321, 0.995, 0.0137], ["N", 0.6681, 0.1639, 0.0142], ["N", 0.8308, 0.4969, 0.0135], ["N", 0.0042, 0.8343, 0.0138], ["N", 0.9996, 0.3321, 0.0128], ["Ga", 0.1665, 0.6658, 0.0548], ["Ga", 0.3334, 0.9992, 0.0558], ["Ga", 0.1665, 0.1675, 0.0554], ["Ga", 0.3324, 0.4996, 0.0548], ["Ga", 0.4998, 0.832, 0.0555], ["Ga", 0.5001, 0.3325, 0.0563], ["Ga", 0.664, 0.6676, 0.0574], ["Ga", 0.8328, 0.9994, 0.0552], ["Ga", 0.6673, 0.1657, 0.0557], ["Ga", 0.8334, 0.4965, 0.0567], ["Ga", 0.0043, 0.8373, 0.0567], ["Ga", 0.0, 0.3327, 0.0548], ["N", 0.0, 0.5, 0.0695], ["N", 0.1667, 0.8333, 0.0695], ["N", 0.0, 0.0, 0.0695], ["N", 0.1667, 0.3333, 0.0695], ["N", 0.3333, 0.6667, 0.0695], ["N", 0.3333, 0.1667, 0.0695], ["N", 0.5, 0.5, 0.0695], ["N", 0.6667, 0.8333, 0.0695], ["N", 0.5, 0.0, 0.0695], ["N", 0.6667, 0.3333, 0.0695], ["N", 0.8333, 0.6667, 0.0695], ["N", 0.8333, 0.1667, 0.0695], ["Ga", 0.0, 0.5, 0.1114], ["Ga", 0.1667, 0.8333, 0.1114], ["Ga", 0.0, 0.0, 0.1114], ["Ga", 0.1667, 0.3333, 0.1114], ["Ga", 0.3333, 0.6667, 0.1114], ["Ga", 0.3333, 0.1667, 0.1114], ["Ga", 0.5, 0.5, 0.1114], ["Ga", 0.6667, 0.8333, 0.1114], ["Ga", 0.5, 0.0, 0.1114], ["Ga", 0.6667, 0.3333, 0.1114], ["Ga", 0.8333, 0.6667, 0.1114], ["Ga", 0.8333, 0.1667, 0.1114], ["N", 0.1667, 0.6667, 0.1252], ["N", 0.3333, 1.0, 0.1252], ["N", 0.1667, 0.1667, 0.1252], ["N", 0.3333, 0.5, 0.1252], ["N", 0.5, 0.8333, 0.1252], ["N", 0.5, 0.3333, 0.1252], ["N", 0.6667, 0.6667, 0.1252], ["N", 0.8333, 1.0, 0.1252], ["N", 0.6667, 0.1667, 0.1252], ["N", 0.8333, 0.5, 0.1252], ["N", 0.0, 0.8333, 0.1252], ["N", 1.0, 0.3333, 0.1252], ["Ga", 0.1667, 0.6667, 0.1672], ["Ga", 0.3333, 1.0, 0.1672], ["Ga", 0.1667, 0.1667, 0.1672], ["Ga", 0.3333, 0.5, 0.1672], ["Ga", 0.5, 0.8333, 0.1672], ["Ga", 0.5, 0.3333, 0.1672], ["Ga", 0.6667, 0.6667, 0.1672], ["Ga", 0.8333, 1.0, 0.1672], ["Ga", 0.6667, 0.1667, 0.1672], ["Ga", 0.8333, 0.5, 0.1672], ["Ga", 0.0, 0.8333, 0.1672], ["Ga", 1.0, 0.3333, 0.1672], ["N", 0.0, 0.5, 0.1809], ["N", 0.1667, 0.8333, 0.1809], ["N", 0.0, 0.0, 0.1809], ["N", 0.1667, 0.3333, 0.1809], ["N", 0.3333, 0.6667, 0.1809], ["N", 0.3333, 0.1667, 0.1809], ["N", 0.5, 0.5, 0.1809], ["N", 0.6667, 0.8333, 0.1809], ["N", 0.5, 0.0, 0.1809], ["N", 0.6667, 0.3333, 0.1809], ["N", 0.8333, 0.6667, 0.1809], ["N", 0.8333, 0.1667, 0.1809], ["Ga", 0.0, 0.5, 0.2229], ["Ga", 0.1667, 0.8333, 0.2229], ["Ga", 0.0, 0.0, 0.2229], ["Ga", 0.1667, 0.3333, 0.2229], ["Ga", 0.3333, 0.6667, 0.2229], ["Ga", 0.3333, 0.1667, 0.2229], ["Ga", 0.5, 0.5, 0.2229], ["Ga", 0.6667, 0.8333, 0.2229], ["Ga", 0.5, 0.0, 0.2229], ["Ga", 0.6667, 0.3333, 0.2229], ["Ga", 0.8333, 0.6667, 0.2229], ["Ga", 0.8333, 0.1667, 0.2229], ["N", 0.1667, 0.6667, 0.2366], ["N", 0.3333, 1.0, 0.2366], ["N", 0.1667, 0.1667, 0.2366], ["N", 0.3333, 0.5, 0.2366], ["N", 0.5, 0.8333, 0.2366], ["N", 0.5, 0.3333, 0.2366], ["N", 0.6667, 0.6667, 0.2366], ["N", 0.8333, 1.0, 0.2366], ["N", 0.6667, 0.1667, 0.2366], ["N", 0.8333, 0.5, 0.2366], ["N", 0.0, 0.8333, 0.2366], ["N", 1.0, 0.3333, 0.2366], ["H", 0.3333, 1.0, 0.2585], ["H", 0.1667, 0.1667, 0.2585], ["H", 0.3333, 0.5, 0.2585], ["H", 0.5, 0.8333, 0.2585], ["H", 0.6667, 0.6667, 0.2585], ["H", 0.6667, 0.1667, 0.2585], ["H", 0.8333, 0.5, 0.2585], ["H", 0.0, 0.8333, 0.2585], ["H", 1.0, 0.3333, 0.2585], ["Sc", 0.8231, 0.2993, 0.9341], ["Sc", 0.2116, 0.7491, 0.8535], ["O", 0.2258, 0.741, 0.7152], ["O", 0.8217, 0.0346, 0.7954], ["Sc", 0.5064, 0.1486, 0.9413], ["O", 0.4816, 0.4885, 0.6434], ["O", 0.0447, 0.3733, 0.7042], ["O", 0.5693, 0.0984, 0.7929], ["La", 0.77, 0.5635, 0.9416], ["Sc", 0.0809, 0.5468, 0.7291], ["Sc", 0.1861, 0.0078, 0.9392], ["O", 0.7502, 0.365, 0.7642], ["Sc", 0.816, 0.8439, 0.7815], ["La", 0.2565, 0.1067, 0.8683], ["La", 0.5382, 0.5036, 0.8017], ["O", 0.5533, 0.5016, 0.964], ["O", 0.9242, 0.5814, 0.7125], ["O", 0.3636, 0.1763, 0.8171], ["Sc", 0.6352, 0.9843, 0.6617], ["O", 0.3442, 0.5155, 0.9022], ["O", 0.9427, 0.3516, 0.8035], ["O", 0.9661, 0.2884, 0.9053], ["O", 0.6848, 0.1329, 0.8519], ["O", 0.0241, 0.9276, 0.7978], ["La", 0.7215, 0.5774, 0.7278], ["O", 0.2702, 0.4289, 0.8022], ["O", 0.1644, 0.1437, 0.9115], ["O", 0.6078, 0.5285, 0.9083], ["O", 0.1269, 0.8854, 0.8503], ["O", 0.4013, 0.9521, 0.8449], ["Sc", 0.3469, 0.8427, 0.9374], ["O", 0.6873, 0.8572, 0.8513], ["La", 0.4371, 0.755, 0.7372], ["O", 0.4792, 0.9741, 0.6404], ["O", 0.5044, 0.4069, 0.7543], ["O", 0.3517, 0.7957, 0.78], ["O", 0.7854, 0.1601, 0.6768], ["N", 0.1335, 0.5826, 0.8792], ["O", 0.343, 0.1662, 0.9615], ["La", 0.2711, 0.9598, 0.798], ["O", 0.6952, 0.6988, 0.6905], ["Sc", 0.1711, 0.0563, 0.663], ["La", 0.083, 0.849, 0.7343], ["La", 0.9083, 0.4475, 0.8636], ["O", 0.6536, 0.337, 0.6415], ["O", 0.2701, 0.2481, 0.687], ["O", 0.0768, 0.1924, 0.749], ["Sc", 0.5582, 0.1976, 0.8305], ["N", 0.4994, 0.9863, 0.9612], ["O", 0.3162, 0.6658, 0.9589], ["Sc", 0.6707, 0.9759, 0.9395], ["Sc", 0.6331, 0.4576, 0.8702], ["O", 0.1018, 0.204, 0.8491], ["O", 0.6038, 0.3541, 0.7002], ["La", 0.8996, 0.1208, 0.7162], ["N", 0.0455, 0.4913, 0.645], ["O", 0.505, 0.5187, 0.8515], ["O", 0.5939, 0.732, 0.7811], ["La", 0.267, 0.7753, 0.6654], ["Sc", 0.8781, 0.499, 0.793], ["La", 0.0832, 0.1842, 0.7991], ["Sc", 0.2095, 0.5876, 0.7913], ["O", 0.5076, 0.2398, 0.8713], ["N", 0.3434, 0.009, 0.9112], ["O", 0.3558, 0.6498, 0.6414], ["O", 0.6704, 0.3283, 0.9598], ["O", 0.1675, 0.8302, 0.9582], ["Sc", 0.5246, 0.6669, 0.6688], ["Sc", 0.9916, 0.1389, 0.9347], ["N", 0.9991, 0.037, 0.6446], ["O", 0.8591, 0.8308, 0.742], ["O", 0.0173, 0.9987, 0.9599], ["O", 0.1736, 0.8824, 0.6408], ["O", 0.6528, 0.1431, 0.9148], ["La", 0.2594, 0.4605, 0.8554], ["O", 0.3015, 0.0378, 0.7506], ["O", 0.0521, 0.6089, 0.7679], ["O", 0.8017, 0.6524, 0.7947], ["La", 0.5928, 0.724, 0.8914], ["O", 0.6936, 0.4003, 0.8267], ["Sc", 0.864, 0.8245, 0.6637], ["O", 0.5137, 0.842, 0.6895], ["La", 0.8582, 0.0866, 0.8665], ["O", 0.6661, 0.8146, 0.9593], ["O", 0.0412, 0.9066, 0.6916], ["O", 0.9612, 0.4865, 0.9583], ["La", 0.5439, 0.2071, 0.743], ["O", 0.8472, 0.6722, 0.6415], ["La", 0.8419, 0.4027, 0.6738], ["Sc", 0.7767, 0.1874, 0.7824], ["O", 0.0361, 0.637, 0.8254], ["O", 0.3492, 0.1758, 0.6392], ["La", 0.3767, 0.3759, 0.9332], ["O", 0.7304, 0.1206, 0.7414], ["O", 0.1643, 0.3289, 0.9572], ["O", 0.3728, 0.5497, 0.6976], ["O", 0.3171, 0.6702, 0.8308], ["La", 0.5471, 0.8768, 0.8161], ["Sc", 0.5122, 0.0344, 0.8839], ["La", 0.1483, 0.514, 0.9267], ["O", 0.2492, 0.5442, 0.7507], ["La", 0.1902, 0.4066, 0.6637], ["O", 0.4954, 0.8596, 0.9055], ["La", 0.2906, 0.3612, 0.7326], ["Sc", 0.9429, 0.7529, 0.8316], ["N", 0.8389, 0.1506, 0.9584], ["Sc", 0.4892, 0.3293, 0.6637], ["O", 0.8232, 0.6293, 0.8623], ["O", 0.8145, 0.9763, 0.9089], ["O", 0.8026, 0.443, 0.9058], ["O", 0.6792, 0.8407, 0.6423]]}, "structure_after_r2scan": {"lattice_angstrom": [[9.567, 5.524, 0.0], [-9.567, 5.524, 0.0], [0.0, 0.0, 46.61]], "sites_fractional": [["Ga", 0.0075, 0.5088, 0.6072], ["Ga", 0.1643, 0.845, 0.6023], ["Ga", 0.9978, 0.004, 0.6048], ["Ga", 0.1663, 0.3303, 0.5924], ["Ga", 0.3353, 0.6681, 0.6026], ["Ga", 0.3387, 0.1691, 0.6006], ["Ga", 0.5009, 0.5005, 0.6038], ["Ga", 0.6664, 0.833, 0.6025], ["Ga", 0.4927, 0.9969, 0.6017], ["Ga", 0.6671, 0.3387, 0.6033], ["Ga", 0.8363, 0.6677, 0.6033], ["Ga", 0.8337, 0.1672, 0.5956], ["N", 0.1704, 0.6751, 0.5898], ["N", 0.3342, 0.0032, 0.5867], ["N", 0.1676, 0.1644, 0.5871], ["N", 0.3339, 0.5005, 0.5881], ["N", 0.5011, 0.8333, 0.588], ["N", 0.5027, 0.3386, 0.5877], ["N", 0.6657, 0.6663, 0.5891], ["N", 0.831, 0.9997, 0.5876], ["N", 0.6652, 0.1678, 0.5893], ["N", 0.8385, 0.5009, 0.5894], ["N", 0.9968, 0.8382, 0.588], ["N", 0.0003, 0.3362, 0.5878], ["Ga", 0.1669, 0.6683, 0.5476], ["Ga", 0.3328, 0.9995, 0.5458], ["Ga", 0.1665, 0.163, 0.5453], ["Ga", 0.3367, 0.503, 0.5456], ["Ga", 0.5005, 0.8334, 0.5466], ["Ga", 0.5007, 0.3347, 0.5465], ["Ga", 0.6672, 0.6664, 0.5472], ["Ga", 0.8332, 0.9978, 0.5458], ["Ga", 0.6643, 0.1669, 0.5462], ["Ga", 0.8346, 0.5008, 0.5476], ["Ga", 0.9993, 0.8334, 0.5468], ["Ga", 0.999, 0.3357, 0.545], ["N", 0.0, 0.5, 0.5325], ["N", 0.1667, 0.8333, 0.5325], ["N", 0.0, 0.0, 0.5325], ["N", 0.1667, 0.3333, 0.5325], ["N", 0.3333, 0.6667, 0.5325], ["N", 0.3333, 0.1667, 0.5325], ["N", 0.5, 0.5, 0.5325], ["N", 0.6667, 0.8333, 0.5325], ["N", 0.5, 0.0, 0.5325], ["N", 0.6667, 0.3333, 0.5325], ["N", 0.8333, 0.6667, 0.5325], ["N", 0.8333, 0.1667, 0.5325], ["Ga", 0.0, 0.5, 0.4905], ["Ga", 0.1667, 0.8333, 0.4905], ["Ga", 0.0, 0.0, 0.4905], ["Ga", 0.1667, 0.3333, 0.4905], ["Ga", 0.3333, 0.6667, 0.4905], ["Ga", 0.3333, 0.1667, 0.4905], ["Ga", 0.5, 0.5, 0.4905], ["Ga", 0.6667, 0.8333, 0.4905], ["Ga", 0.5, 0.0, 0.4905], ["Ga", 0.6667, 0.3333, 0.4905], ["Ga", 0.8333, 0.6667, 0.4905], ["Ga", 0.8333, 0.1667, 0.4905], ["N", 0.1667, 0.6667, 0.4768], ["N", 0.3333, 1.0, 0.4768], ["N", 0.1667, 0.1667, 0.4768], ["N", 0.3333, 0.5, 0.4768], ["N", 0.5, 0.8333, 0.4768], ["N", 0.5, 0.3333, 0.4768], ["N", 0.6667, 0.6667, 0.4768], ["N", 0.8333, 1.0, 0.4768], ["N", 0.6667, 0.1667, 0.4768], ["N", 0.8333, 0.5, 0.4768], ["N", 0.0, 0.8333, 0.4768], ["N", 1.0, 0.3333, 0.4768], ["Ga", 0.1667, 0.6667, 0.4348], ["Ga", 0.3333, 1.0, 0.4348], ["Ga", 0.1667, 0.1667, 0.4348], ["Ga", 0.3333, 0.5, 0.4348], ["Ga", 0.5, 0.8333, 0.4348], ["Ga", 0.5, 0.3333, 0.4348], ["Ga", 0.6667, 0.6667, 0.4348], ["Ga", 0.8333, 1.0, 0.4348], ["Ga", 0.6667, 0.1667, 0.4348], ["Ga", 0.8333, 0.5, 0.4348], ["Ga", 0.0, 0.8333, 0.4348], ["Ga", 1.0, 0.3333, 0.4348], ["N", 0.0, 0.5, 0.4211], ["N", 0.1667, 0.8333, 0.4211], ["N", 0.0, 0.0, 0.4211], ["N", 0.1667, 0.3333, 0.4211], ["N", 0.3333, 0.6667, 0.4211], ["N", 0.3333, 0.1667, 0.4211], ["N", 0.5, 0.5, 0.4211], ["N", 0.6667, 0.8333, 0.4211], ["N", 0.5, 0.0, 0.4211], ["N", 0.6667, 0.3333, 0.4211], ["N", 0.8333, 0.6667, 0.4211], ["N", 0.8333, 0.1667, 0.4211], ["Ga", 0.0, 0.5, 0.3791], ["Ga", 0.1667, 0.8333, 0.3791], ["Ga", 0.0, 0.0, 0.3791], ["Ga", 0.1667, 0.3333, 0.3791], ["Ga", 0.3333, 0.6667, 0.3791], ["Ga", 0.3333, 0.1667, 0.3791], ["Ga", 0.5, 0.5, 0.3791], ["Ga", 0.6667, 0.8333, 0.3791], ["Ga", 0.5, 0.0, 0.3791], ["Ga", 0.6667, 0.3333, 0.3791], ["Ga", 0.8333, 0.6667, 0.3791], ["Ga", 0.8333, 0.1667, 0.3791], ["N", 0.1667, 0.6667, 0.3653], ["N", 0.3333, 1.0, 0.3653], ["N", 0.1667, 0.1667, 0.3653], ["N", 0.3333, 0.5, 0.3653], ["N", 0.5, 0.8333, 0.3653], ["N", 0.5, 0.3333, 0.3653], ["N", 0.6667, 0.6667, 0.3653], ["N", 0.8333, 1.0, 0.3653], ["N", 0.6667, 0.1667, 0.3653], ["N", 0.8333, 0.5, 0.3653], ["N", 0.0, 0.8333, 0.3653], ["N", 1.0, 0.3333, 0.3653], ["H", 0.3333, 1.0, 0.3435], ["H", 0.1667, 0.1667, 0.3435], ["H", 0.3333, 0.5, 0.3435], ["H", 0.5, 0.8333, 0.3435], ["H", 0.6667, 0.6667, 0.3435], ["H", 0.6667, 0.1667, 0.3435], ["H", 0.8333, 0.5, 0.3435], ["H", 0.0, 0.8333, 0.3435], ["H", 1.0, 0.3333, 0.3435], ["Ga", 0.9957, 0.4971, 0.9976], ["Ga", 0.1687, 0.8297, 0.9983], ["Ga", 0.9982, 0.0002, 0.999], ["Ga", 0.1638, 0.3319, 0.9981], ["Ga", 0.3343, 0.6664, 0.9986], ["Ga", 0.3326, 0.1641, 0.0018], ["Ga", 0.5062, 0.4997, 0.0019], ["Ga", 0.6659, 0.8312, 0.9982], ["Ga", 0.5003, 0.9954, 0.0004], ["Ga", 0.6632, 0.3275, 0.0001], ["Ga", 0.8337, 0.6689, 0.0106], ["Ga", 0.833, 0.1629, 0.9977], ["N", 0.1629, 0.662, 0.0128], ["N", 0.3312, 0.9959, 0.0142], ["N", 0.1657, 0.167, 0.0134], ["N", 0.3345, 0.498, 0.0124], ["N", 0.4996, 0.8284, 0.0142], ["N", 0.4999, 0.3291, 0.015], ["N", 0.6672, 0.6693, 0.0158], ["N", 0.8329, 0.997, 0.0136], ["N", 0.6681, 0.1654, 0.014], ["N", 0.8303, 0.4979, 0.0137], ["N", 0.0042, 0.8351, 0.0136], ["N", 0.9993, 0.3338, 0.0128], ["Ga", 0.1663, 0.6659, 0.0547], ["Ga", 0.3336, 0.9994, 0.0555], ["Ga", 0.1665, 0.1676, 0.0552], ["Ga", 0.3322, 0.4997, 0.0547], ["Ga", 0.4998, 0.8325, 0.0553], ["Ga", 0.5001, 0.3323, 0.0561], ["Ga", 0.6642, 0.6679, 0.0572], ["Ga", 0.8329, 0.9999, 0.0549], ["Ga", 0.6672, 0.1658, 0.0553], ["Ga", 0.8332, 0.4966, 0.0564], ["Ga", 0.0043, 0.8374, 0.0563], ["Ga", 0.9998, 0.3328, 0.0546], ["N", 0.0, 0.5, 0.0695], ["N", 0.1667, 0.8333, 0.0695], ["N", 0.0, 0.0, 0.0695], ["N", 0.1667, 0.3333, 0.0695], ["N", 0.3333, 0.6667, 0.0695], ["N", 0.3333, 0.1667, 0.0695], ["N", 0.5, 0.5, 0.0695], ["N", 0.6667, 0.8333, 0.0695], ["N", 0.5, 0.0, 0.0695], ["N", 0.6667, 0.3333, 0.0695], ["N", 0.8333, 0.6667, 0.0695], ["N", 0.8333, 0.1667, 0.0695], ["Ga", 0.0, 0.5, 0.1114], ["Ga", 0.1667, 0.8333, 0.1114], ["Ga", 0.0, 0.0, 0.1114], ["Ga", 0.1667, 0.3333, 0.1114], ["Ga", 0.3333, 0.6667, 0.1114], ["Ga", 0.3333, 0.1667, 0.1114], ["Ga", 0.5, 0.5, 0.1114], ["Ga", 0.6667, 0.8333, 0.1114], ["Ga", 0.5, 0.0, 0.1114], ["Ga", 0.6667, 0.3333, 0.1114], ["Ga", 0.8333, 0.6667, 0.1114], ["Ga", 0.8333, 0.1667, 0.1114], ["N", 0.1667, 0.6667, 0.1252], ["N", 0.3333, 1.0, 0.1252], ["N", 0.1667, 0.1667, 0.1252], ["N", 0.3333, 0.5, 0.1252], ["N", 0.5, 0.8333, 0.1252], ["N", 0.5, 0.3333, 0.1252], ["N", 0.6667, 0.6667, 0.1252], ["N", 0.8333, 1.0, 0.1252], ["N", 0.6667, 0.1667, 0.1252], ["N", 0.8333, 0.5, 0.1252], ["N", 0.0, 0.8333, 0.1252], ["N", 1.0, 0.3333, 0.1252], ["Ga", 0.1667, 0.6667, 0.1672], ["Ga", 0.3333, 1.0, 0.1672], ["Ga", 0.1667, 0.1667, 0.1672], ["Ga", 0.3333, 0.5, 0.1672], ["Ga", 0.5, 0.8333, 0.1672], ["Ga", 0.5, 0.3333, 0.1672], ["Ga", 0.6667, 0.6667, 0.1672], ["Ga", 0.8333, 1.0, 0.1672], ["Ga", 0.6667, 0.1667, 0.1672], ["Ga", 0.8333, 0.5, 0.1672], ["Ga", 0.0, 0.8333, 0.1672], ["Ga", 1.0, 0.3333, 0.1672], ["N", 0.0, 0.5, 0.1809], ["N", 0.1667, 0.8333, 0.1809], ["N", 0.0, 0.0, 0.1809], ["N", 0.1667, 0.3333, 0.1809], ["N", 0.3333, 0.6667, 0.1809], ["N", 0.3333, 0.1667, 0.1809], ["N", 0.5, 0.5, 0.1809], ["N", 0.6667, 0.8333, 0.1809], ["N", 0.5, 0.0, 0.1809], ["N", 0.6667, 0.3333, 0.1809], ["N", 0.8333, 0.6667, 0.1809], ["N", 0.8333, 0.1667, 0.1809], ["Ga", 0.0, 0.5, 0.2229], ["Ga", 0.1667, 0.8333, 0.2229], ["Ga", 0.0, 0.0, 0.2229], ["Ga", 0.1667, 0.3333, 0.2229], ["Ga", 0.3333, 0.6667, 0.2229], ["Ga", 0.3333, 0.1667, 0.2229], ["Ga", 0.5, 0.5, 0.2229], ["Ga", 0.6667, 0.8333, 0.2229], ["Ga", 0.5, 0.0, 0.2229], ["Ga", 0.6667, 0.3333, 0.2229], ["Ga", 0.8333, 0.6667, 0.2229], ["Ga", 0.8333, 0.1667, 0.2229], ["N", 0.1667, 0.6667, 0.2366], ["N", 0.3333, 1.0, 0.2366], ["N", 0.1667, 0.1667, 0.2366], ["N", 0.3333, 0.5, 0.2366], ["N", 0.5, 0.8333, 0.2366], ["N", 0.5, 0.3333, 0.2366], ["N", 0.6667, 0.6667, 0.2366], ["N", 0.8333, 1.0, 0.2366], ["N", 0.6667, 0.1667, 0.2366], ["N", 0.8333, 0.5, 0.2366], ["N", 0.0, 0.8333, 0.2366], ["N", 1.0, 0.3333, 0.2366], ["H", 0.3333, 1.0, 0.2585], ["H", 0.1667, 0.1667, 0.2585], ["H", 0.3333, 0.5, 0.2585], ["H", 0.5, 0.8333, 0.2585], ["H", 0.6667, 0.6667, 0.2585], ["H", 0.6667, 0.1667, 0.2585], ["H", 0.8333, 0.5, 0.2585], ["H", 0.0, 0.8333, 0.2585], ["H", 1.0, 0.3333, 0.2585], ["Sc", 0.8207, 0.3003, 0.9337], ["Sc", 0.1985, 0.752, 0.8552], ["O", 0.2127, 0.7386, 0.7152], ["O", 0.8229, 0.0502, 0.7953], ["Sc", 0.5064, 0.1505, 0.9409], ["O", 0.481, 0.4934, 0.6437], ["O", 0.0378, 0.3778, 0.705], ["O", 0.5703, 0.1084, 0.7935], ["La", 0.7671, 0.565, 0.9404], ["Sc", 0.0674, 0.5488, 0.7309], ["Sc", 0.1874, 0.0092, 0.9389], ["O", 0.7372, 0.3795, 0.7701], ["Sc", 0.8128, 0.8508, 0.7839], ["La", 0.2582, 0.1159, 0.8687], ["La", 0.5276, 0.5122, 0.8023], ["O", 0.5573, 0.5045, 0.9649], ["O", 0.9097, 0.5738, 0.7133], ["O", 0.3675, 0.1876, 0.8169], ["Sc", 0.6277, 0.9845, 0.6621], ["O", 0.3422, 0.5191, 0.9027], ["O", 0.9583, 0.3756, 0.804], ["O", 0.9638, 0.2927, 0.9046], ["O", 0.6863, 0.1377, 0.851], ["O", 0.0174, 0.9381, 0.8014], ["La", 0.7135, 0.5818, 0.7287], ["O", 0.2723, 0.4367, 0.8025], ["O", 0.169, 0.1512, 0.9122], ["O", 0.5926, 0.5127, 0.9095], ["O", 0.1177, 0.8916, 0.8538], ["O", 0.3953, 0.961, 0.8448], ["Sc", 0.3486, 0.8431, 0.9366], ["O", 0.6825, 0.859, 0.8485], ["La", 0.4244, 0.7525, 0.7381], ["O", 0.4723, 0.9732, 0.6404], ["O", 0.4971, 0.4158, 0.7549], ["O", 0.342, 0.7993, 0.7799], ["O", 0.7805, 0.16, 0.6765], ["N", 0.1306, 0.5903, 0.8814], ["O", 0.3445, 0.1666, 0.9616], ["La", 0.2626, 0.9655, 0.7995], ["O", 0.6923, 0.709, 0.6914], ["Sc", 0.1653, 0.0593, 0.6631], ["La", 0.0821, 0.857, 0.7353], ["La", 0.9132, 0.4284, 0.8638], ["O", 0.6474, 0.3379, 0.642], ["O", 0.2634, 0.2524, 0.6862], ["O", 0.0727, 0.1909, 0.7489], ["Sc", 0.5592, 0.207, 0.8312], ["N", 0.5008, 0.9882, 0.9607], ["O", 0.3169, 0.6694, 0.9595], ["Sc", 0.6703, 0.9751, 0.9382], ["Sc", 0.639, 0.4602, 0.8714], ["O", 0.0984, 0.2143, 0.8496], ["O", 0.5943, 0.3554, 0.7009], ["La", 0.8928, 0.1281, 0.7175], ["N", 0.0397, 0.4959, 0.6458], ["O", 0.4964, 0.5113, 0.8523], ["O", 0.5885, 0.7411, 0.7802], ["La", 0.2566, 0.7726, 0.6658], ["Sc", 0.8756, 0.5216, 0.7965], ["La", 0.082, 0.192, 0.7996], ["Sc", 0.1976, 0.5841, 0.7922], ["O", 0.5066, 0.2397, 0.8719], ["N", 0.3437, 0.0097, 0.9115], ["O", 0.3512, 0.6516, 0.6417], ["O", 0.67, 0.3277, 0.9597], ["O", 0.1711, 0.8346, 0.9585], ["Sc", 0.52, 0.6707, 0.6695], ["Sc", 0.9925, 0.1406, 0.934], ["N", 0.9925, 0.033, 0.6439], ["O", 0.8592, 0.8242, 0.7451], ["O", 0.0195, 0.0035, 0.96], ["O", 0.1696, 0.8841, 0.6407], ["O", 0.6526, 0.1463, 0.9143], ["La", 0.2585, 0.4672, 0.8564], ["O", 0.2964, 0.0469, 0.7521], ["O", 0.0452, 0.6243, 0.7695], ["O", 0.7924, 0.6637, 0.8003], ["La", 0.6022, 0.7206, 0.8889], ["O", 0.7117, 0.4116, 0.8326], ["Sc", 0.8607, 0.827, 0.6644], ["O", 0.5071, 0.8453, 0.6902], ["La", 0.8538, 0.081, 0.8652], ["O", 0.6681, 0.8191, 0.9596], ["O", 0.0366, 0.9101, 0.6918], ["O", 0.9574, 0.4888, 0.9584], ["La", 0.54, 0.2159, 0.746], ["O", 0.8433, 0.6743, 0.6419], ["La", 0.8322, 0.4005, 0.6751], ["Sc", 0.7809, 0.2081, 0.7843], ["O", 0.0123, 0.6397, 0.8309], ["O", 0.3434, 0.1776, 0.6393], ["La", 0.3753, 0.3798, 0.9339], ["O", 0.7395, 0.156, 0.7427], ["O", 0.1607, 0.33, 0.9579], ["O", 0.3684, 0.5535, 0.6982], ["O", 0.3001, 0.6728, 0.8309], ["La", 0.5386, 0.8851, 0.8151], ["Sc", 0.5109, 0.0357, 0.8835], ["La", 0.1474, 0.5156, 0.9275], ["O", 0.2338, 0.541, 0.7514], ["La", 0.1834, 0.4113, 0.6648], ["O", 0.5012, 0.864, 0.9049], ["La", 0.2844, 0.362, 0.7328], ["Sc", 0.9257, 0.7637, 0.8374], ["N", 0.8384, 0.1535, 0.958], ["Sc", 0.4826, 0.3312, 0.6644], ["O", 0.792, 0.6737, 0.869], ["O", 0.82, 0.9811, 0.9086], ["O", 0.7961, 0.4445, 0.9029], ["O", 0.6739, 0.843, 0.6426]]}, "definitions": "The barrier for holes is the channel's valence edge less the insulator's, and that for electrons is the insulator's conduction edge less the channel's. By our own rule, the glass's valence edge passes over one filled level for every 20 anions, which in oxides usually puts it 0.2 to 0.7 eV under the highest, and with nitrogen can put it further. Its conduction edge passes over up to as many empty levels that are spread over fewer than ten atoms.", "run_times": ["r²SCAN and HSE06 on the channel's crystal (4 atoms): 11 s on 16 vCPUs (Intel Xeon).", "melt, quench and vibrations of the glass with PET-MAD, 6 runs (97 atoms): 1,010 to 1,946 s each on 4 vCPUs (AMD EPYC, Intel Xeon).", "r²SCAN relaxation of the glass in the DFT code, 6 runs (97 atoms): 165 to 887 s each on 16 vCPUs (Intel Xeon).", "levels of the glass in the DFT code, once with HSE06 and twice with dielectric-dependent PBE0, 6 runs (97 atoms): 393 to 632 s each on 16 vCPUs (Intel Xeon).", "melt and quench of the insulator on the channel with PET-MAD, 10 runs (279 atoms): 744 to 1,573 s each on 16 vCPUs (AMD EPYC, Intel Xeon).", "r²SCAN relaxation of the stack in the DFT code, 10 runs (369 atoms): 526 to 1,465 s each on 16 vCPUs (AMD EPYC, Intel Xeon)."]}